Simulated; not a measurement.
{"formula": "SrMgPd2Ga", "space_group": "I-4m2", "property": "electric field gradients and quadrupole couplings", "method": {"name": "r²SCAN", "program": "dft", "known_error": "In our tests on 74 crystals, 83 quadrupole couplings of various elements lay typically 10% from the measured ones, and within 25% four times in five, though small ones can be far off."}, "caution": "Some of these results are doubtful; see the notes after them.", "structure": {"cell": {"a": 4.277, "c": 11.422}, "sites": [["Sr", "2a", 0, 0, 0], ["Mg", "2c", 0, 0.5, 0.25], ["Pd", "4e", 0, 0, 0.3804], ["Ga", "2d", 0, 0.5, 0.75]], "relaxed_in": "r²SCAN", "starting_structure": "a calculated one from the Alexandria database"}, "values": {"sites": null}, "ground_state": {"method": "r²SCAN", "program": "dft", "energy_above_hull_meV_per_atom": 65, "magnetic_order": "none"}, "notes_on_the_results": {"notes": ["The gradients are for atoms at rest. Vzz is the tensor's principal value of largest size, in 10²¹ V/m², and η its asymmetry. C_Q is the size of eQVzz/h, for ⁶⁹Ga, which has spin 3/2 and Q = +171 mb (Stone, IAEA, INDC(NDS)-0833, 2021). None is given as a value, since a gradient at Ga didn't settle.", "The gradient at Ga didn't settle, since its Vzz of about −0.22 changes by 0.13 on a coarser mesh of k-points.", "Vzz at other sites: Sr +5.00, Mg +0.50, Pd +6.19.", "At another element's site that isn't called unsure, a coarser mesh of k-points may change the gradient by up to a quarter, or by 0.04 × 10²¹ V/m² where it is small."]}, "run_times": {"this_property": ["r²SCAN single point with electric field gradients, 2 runs (5 atoms): 27 s (1,944 k-points) and 50 s (4,000 k-points) on 4 vCPUs (AMD EPYC)."]}}